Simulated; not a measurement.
{"formula": "Ag2TeS3", "space_group": "Cc", "property": "point defect", "of": {"defect": "interstitial H"}, "method": {"name": "DD-RSH-CAM supercell at one k-point, with the atoms held where r²SCAN left them after a search in PBEsol, and corrected for its size", "program": "VASP 6.6.1, with our DFT code for the band gap and the permittivities, and pydefect 0.10.1 for the correction"}, "notes": ["Charges from +1 to −1 were calculated, in a supercell of 48 atoms whose images lie 11.4 Å apart. There, at one mean-value k-point, away from Γ, VASP relaxed twelve defect structures with PBEsol, and then, with r²SCAN, the best at each charge that the defect held. A relaxation stops, often at its first step in the second functional, once it is predicted to gain under 4 meV more in the first or 8 meV in the second, and that gain is counted. One that runs out of steps may have up to 50 meV left. The size correction (after Kumagai and Oba) uses a static permittivity of 10.0 to 14.6 by axis.", "VASP then ran DD-RSH-CAM on four of the defect's structures and on the perfect cell, with the atoms held. Those are the states that were stable in r²SCAN or might become so, and the hybrid hasn't tested any other charge. The valence-band top is the perfect cell's highest level, moved by r²SCAN's step from its k-point to the true top, and the gap of 2.6 eV is DD-RSH-CAM's by our DFT code. These values leave out spin–orbit coupling, which narrows the ground state's gap by 0.04 eV. DD-RSH-CAM's share of exact exchange falls from 100% at short range to 13% at long range, which is the inverse of the crystal's electronic permittivity, and is half way between at 0.4 Å.", "Only its likeliest places were calculated, so a lower one may have been missed. Only the nearest neighbours are listed, so longer bonds may be left out.", "The remaining notes are on the crystal's structure and ground state.", "r²SCAN puts Cu's and Ag's filled d levels too high, so such a compound's gap is typically 0.6 to 1.1 eV too narrow, and can close."], "caution": "Some of these results are doubtful; see the notes after them.", "structure": {"cell": {"a": 6.832, "b": 11.562, "c": 7.987, "beta": 115.79}, "sites": [["Ag", "4a", 0, 0.0499, 0], ["Ag", "4a", 0.004, 0.2808, 0.455], ["Te", "4a", 0.0149, 0.3954, 0.9857], ["S", "4a", 0.2308, 0.2287, 0.1007], ["S", "4a", 0.2598, 0.4601, 0.6801], ["S", "4a", 0.281, 0.128, 0.6375]], "relaxed_in": "r²SCAN", "starting_structure": "a measured one from the Crystallography Open Database"}, "values": {"host_band_gap_eV": 2.58, "stable_charges": [1, -1], "further_charges_may_be_stable": true, "transition_levels": [{"charges": "+1/-1", "above_valence_band_eV": 1.64, "below_conduction_band_eV": 0.94}]}, "ground_state": {"method": "r²SCAN", "program": "our DFT code", "energy_above_hull_meV_per_atom": 0, "magnetic_order": "none"}, "notes_on_the_results": {"notes": ["As the Fermi level rises through the gap, the defect's charge goes from +1 to −1. (+1/−1) lies 1.64 eV above the valence-band top and 0.94 eV below the conduction-band bottom. It takes more than one electron at once, but there the charge 0 lies 0.03 eV higher, so near that a negative U isn't shown.", "Counting from the valence-band top, the study from r²SCAN's energies, in HSE06's gap of 2.3 eV, has (+1/−1) at 1.36 eV. That puts (+1/−1) 0.92 eV below HSE06's conduction-band bottom.", "At a charge of +1, it has 1 S at 1.36 Å. At a charge of −1, it has 1 S at 1.35 Å.", "At a charge of −1, DD-RSH-CAM leaves a force of 0.7 eV/Å, net of any in the perfect cell, on an atom, so that state might gain up to some tenths of an eV by relaxing.", "In r²SCAN the lowest state at a charge of −1 came from the proton's own structure, and lies 0.11 eV below the best from the other starting structures. From +1 to that state the H stays bonded to S, and one Te–S bond lengthens from 2.38 to 3.23 Å."], "on_the_method": {"known_error": "This sort of defect wasn't checked systematically, but donors' levels deeper than 0.1 eV were 0.4 eV from measured ones on average, and anion vacancies' 0.2 eV."}}, "run_times": {"this_property": ["Our DFT code, r²SCAN DFPT permittivity and Born charges with their ground state (12 atoms, 63 k-points, further k-points of its own for the field's response): 45 s on 16 vCPUs (AMD EPYC).", "Our DFT code, RPA@r²SCAN dielectric matrix at one q-point with its ground state (12 atoms, 3 k-points, 1,185 empty bands, 150 eV screening cutoff): 53 s on 16 vCPUs (Intel Xeon).", "Our DFT code, DD-RSH-CAM single point (12 atoms, 36 k-points): 2.3 min on 16 vCPUs (Intel Xeon).", "Our DFT code, DD-RSH-CAM's screened stand-in single point with band energies (12 atoms, 36 k-points, bands at 3 k-points): 2.8 min on 16 vCPUs (Intel Xeon).", "Our DFT code, r²SCAN single point (12 atoms, 36 k-points): 12 s on 4 vCPUs (Intel Xeon).", "Our DFT code, HSE06 single point with band energies (12 atoms, 36 k-points, bands at 3 k-points): 1.9 min on 16 vCPUs (Intel Xeon).", "Our DFT code, r²SCAN single point with band energies (12 atoms, 84 k-points, bands at 4 k-points): 25 s on 4 vCPUs (Intel Xeon).", "Our DFT code, r²SCAN DFPT Γ-point phonons, permittivity and Born charges with their ground state (12 atoms, 63 k-points, further k-points of its own for the field's response): 84 s on 16 vCPUs (AMD EPYC).", "pydefect, finite-size charge corrections, 16 runs: 2 to 3 s each on 4 vCPUs, summing to 41 s.", "Its runs, timed or not, include those on the perfect crystal, and the semilocal search for the defect's structures."]}}